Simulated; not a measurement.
{"series": "Zr in the voids of amorphous compounds that are half Ta", "what_changes": "the other half", "about": "These values are gathered from the members' own records, and the series may have further members that aren't given here. A pair of members is compared in the methods that have both. The methods disagree on it if two put it in opposite orders, each by more than any stated margin, and it's otherwise too close to tell if one is within that margin. Signs are counted likewise. A percentage is null where the mean size is within the margin. Agreement between methods doesn't show that they're right.", "quantities": [{"quantity": "the mean solution energy of an extra atom that was put into a void, against its element, in eV", "methods_and_checks": ["Plane-wave PAW DFT, on paths that a learned potential proposed, in cells of 100 to 120 atoms that learned potentials quenched. The other methods are single points on them, and PBEsol's and RPBE's are scaled to their own volumes. This missed its check. It rests on three loose measurements of Cu's activation energy, with a mark of 25% on average. The last probably includes the energy of solution, and our mean top over the element is 58% under it. We found no value that we could use for amorphous Ta–N, Ta–Si–N, Ti–Si–N, W–N or a carbide. In 32 scored cases in metallic glasses the same barrier was on average 53% off, and too low in all. So these single hops' barriers and rates shouldn't be taken for those of long-range diffusion. No solution energy was checked. Sites differ, so in nitrides and carbides a case's mean solution energy has a standard error of about 0.24 eV (34% of its typical size), and its mean barrier one of 0.23 eV (18%). In other hosts those are 0.16 eV (26%) and 0.18 eV (16%)."], "members": [{"member": "amorphous TaC", "note": "Its record has doubts on 3 of 6 places.", "PBEsol": -2.28, "RPBE": -1.7}, {"member": "amorphous TaN", "note": "In 1 of 6 places it took a host atom's site. Its record has doubts on 2 of 6 places.", "r²SCAN": -1.06, "PBEsol": -1.54, "RPBE": -0.75}, {"member": "amorphous Ta₅₀N₃₂O₁₈", "note": "Its record has doubts on 1 of 6 places.", "PBEsol": -1.61, "RPBE": -0.84}]}, {"quantity": "the mean barrier of the lowest single hop that was found from where it came to rest, in eV", "methods_and_checks": ["Plane-wave PAW DFT, on paths that a learned potential proposed, in cells of 100 to 120 atoms that learned potentials quenched. The other methods are single points on them, and PBEsol's and RPBE's are scaled to their own volumes. This missed its check. It rests on three loose measurements of Cu's activation energy, with a mark of 25% on average. The last probably includes the energy of solution, and our mean top over the element is 58% under it. We found no value that we could use for amorphous Ta–N, Ta–Si–N, Ti–Si–N, W–N or a carbide. In 32 scored cases in metallic glasses the same barrier was on average 53% off, and too low in all. So these single hops' barriers and rates shouldn't be taken for those of long-range diffusion. No solution energy was checked. Sites differ, so in nitrides and carbides a case's mean solution energy has a standard error of about 0.24 eV (34% of its typical size), and its mean barrier one of 0.23 eV (18%). In other hosts those are 0.16 eV (26%) and 0.18 eV (16%)."], "members": [{"member": "amorphous TaC", "note": "Its record has doubts on 3 of 6 places.", "r²SCAN": 2.54, "PBEsol": 2.47, "RPBE": 2.34}, {"member": "amorphous TaN", "note": "In 1 of 6 places it took a host atom's site. Its record has doubts on 2 of 6 places.", "r²SCAN": 2.1, "PBEsol": 2.09, "RPBE": 1.83}, {"member": "amorphous Ta₅₀N₃₂O₁₈", "note": "Its record has doubts on 1 of 6 places.", "r²SCAN": 1.21, "PBEsol": 1.24, "RPBE": 1.15}], "agreement": {"margin": 0.05, "all methods": {"on_each_member's_sign": {"agree": 3, "disagree": 0}, "on_each_pair's_order": {"agree": 3, "disagree": 0}}, "PBEsol against r²SCAN": {"on_each_member's_sign": {"agree": 3, "disagree": 0}, "on_each_pair's_order": {"agree": 3, "disagree": 0}, "mean_difference": -0.0167, "mean_absolute_difference_as_percent_of_the_mean_size": 1.9, "mean_absolute_difference_in_changes_between_members_as_percent_of_their_mean_size": 7.5}, "RPBE against r²SCAN": {"on_each_member's_sign": {"agree": 3, "disagree": 0}, "on_each_pair's_order": {"agree": 3, "disagree": 0}, "mean_difference": -0.177, "mean_absolute_difference_as_percent_of_the_mean_size": 9.1, "mean_absolute_difference_in_changes_between_members_as_percent_of_their_mean_size": 15.8}}}, {"quantity": "the mean energy at that hop's top, against the guest's element, in eV", "methods_and_checks": ["Plane-wave PAW DFT, on paths that a learned potential proposed, in cells of 100 to 120 atoms that learned potentials quenched. The other methods are single points on them, and PBEsol's and RPBE's are scaled to their own volumes. This missed its check. It rests on three loose measurements of Cu's activation energy, with a mark of 25% on average. The last probably includes the energy of solution, and our mean top over the element is 58% under it. We found no value that we could use for amorphous Ta–N, Ta–Si–N, Ti–Si–N, W–N or a carbide. In 32 scored cases in metallic glasses the same barrier was on average 53% off, and too low in all. So these single hops' barriers and rates shouldn't be taken for those of long-range diffusion. No solution energy was checked. Sites differ, so in nitrides and carbides a case's mean solution energy has a standard error of about 0.24 eV (34% of its typical size), and its mean barrier one of 0.23 eV (18%). In other hosts those are 0.16 eV (26%) and 0.18 eV (16%)."], "members": [{"member": "amorphous TaC", "note": "Its record has doubts on 3 of 6 places.", "PBEsol": 0.19, "RPBE": 0.64}, {"member": "amorphous TaN", "note": "In 1 of 6 places it took a host atom's site. Its record has doubts on 2 of 6 places.", "PBEsol": 0.54, "RPBE": 1.08}, {"member": "amorphous Ta₅₀N₃₂O₁₈", "note": "Its record has doubts on 1 of 6 places.", "r²SCAN": -0.18, "PBEsol": -0.36, "RPBE": 0.31}]}]}